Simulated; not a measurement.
{"formula": "C20H14N2O2", "space_group": "P-1", "property": "point defect", "of": {"defect": "F on O's site", "site": ["O", "2i", 0.4129, 0.4714, 0.7319]}, "method": {"name": "r²SCAN+rVV10 supercell at one k-point, searched from several starting structures in PBEsol, relaxed in VASP, given its energies by single points in our DFT code, corrected for its size, and set against HSE06's band edges", "program": "VASP 6.6.1 for the supercells' structures, with our DFT code for their energies, our DFT code for the band edges and the permittivity, and pydefect 0.10.1 for the correction", "known_error": "Twenty donors' levels were 0.15 eV from measured ones on average, but the seven deeper than 0.1 eV were 0.4 off and the worst 1.4; formation energies were 0.5 eV off for Schottky and Frenkel pairs, nearly all in halides, and a like calculation of neutral oxygen vacancies was 0.8 eV off. All those tests but the oxygen vacancies' had VASP's energies for the supercells, and not our DFT code's. The cells weren't relaxed again in our DFT code, which would usually change the energies only slightly."}, "caution": "Some of these results are doubtful; see the notes after them.", "values": {"host_band_gap_eV": 2.61, "stable_charges": [1, 0], "further_charges_may_be_stable": true, "transition_levels": [{"charges": "+1/0", "above_valence_band_eV": 1.56, "below_conduction_band_eV": 1.04}], "formation_energy_with_fermi_level_at_valence_band_top_eV": {"+1": 0.28, "0": 1.85}, "formation_energy_with_fermi_level_in_mid_gap_eV": 1.59, "growth_for_these_energies": {"chemical_potentials_from_elements_at_0_K_eV": {"F": -3.9, "O": -2.56}, "in_equilibrium_with": ["the phases into which the crystal would decompose, in its place", "elemental C", "solid CH₄ from the Materials Project", "solid NH₃·H₂O", "solid H₂O from the Materials Project", "solid NH₄F from the Materials Project"]}, "unpaired_electrons": {"+1": 0, "0": 1}}, "structure": {"cell": {"a": 5.79, "b": 8.641, "c": 14.872, "alpha": 74.18, "beta": 80.84, "gamma": 81.81}, "sites": [["C", "2i", 0.0065, 0.2433, 0.3173], ["C", "2i", 0.0254, 0.8387, 0.7533], ["C", "2i", 0.0552, 0.7647, 0.5233], ["C", "2i", 0.0635, 0.0219, 0.8786], ["C", "2i", 0.0952, 0.2975, 0.6312], ["C", "2i", 0.1114, 0.778, 0.358], ["C", "2i", 0.1157, 0.505, 0.1361], ["C", "2i", 0.1424, 0.0494, 0.1144], ["C", "2i", 0.148, 0.3171, 0.465], ["C", "2i", 0.1588, 0.1403, 0.1761], ["C", "2i", 0.173, 0.361, 0.3027], ["C", "2i", 0.1853, 0.8109, 0.4336], ["C", "2i", 0.1838, 0.6095, 0.0504], ["C", "2i", 0.2246, 0.3434, 0.5443], ["C", "2i", 0.2288, 0.9181, 0.7445], ["C", "2i", 0.251, 0.4678, 0.2112], ["C", "2i", 0.2479, 1.005, 0.8093], ["C", "2i", 0.3926, 0.6803, 0.0374], ["C", "2i", 0.4557, 0.548, 0.1982], ["C", "2i", 0.4736, 0.3493, 0.8894], ["H", "2i", 0.0478, 0.5481, 0.8533], ["H", "2i", 0.0757, 0.095, 0.9261], ["H", "2i", 0.0748, 0.6371, -0.0059], ["H", "2i", 0.1509, 0.3216, 0.6918], ["H", "2i", 0.2103, 0.8127, 0.2886], ["H", "2i", 0.2901, 0.0308, 0.0623], ["H", "2i", 0.3198, 0.1931, 0.1723], ["H", "2i", 0.3393, 0.8742, 0.4252], ["H", "2i", 0.3132, 0.293, 0.8974], ["H", "2i", 0.3393, 0.8782, 0.6265], ["H", "2i", 0.3814, 0.4043, 0.5348], ["H", "2i", 0.4048, 0.0656, 0.8002], ["H", "2i", 0.4481, 0.7608, 0.9699], ["H", "2i", 0.5105, 0.5276, 0.6731], ["O", "2i", 0.4129, 0.4714, 0.7319], ["O", "2i", 0.4048, 0.9165, 0.674], ["N", "2i", 0.1132, 0.805, 0.5981], ["N", "2i", 0.2521, 0.3814, 0.3771]], "relaxed_in": "r²SCAN+rVV10", "starting_structure": "a measured one from the Crystallography Open Database"}, "ground_state": {"method": "r²SCAN+rVV10", "program": "our DFT code", "energy_above_hull_meV_per_atom": 206, "magnetic_order": "none"}, "notes_on_the_results": {"notes": ["Charges from +1 to −1 were calculated, in a supercell of 152 atoms whose images lie 9.7 Å apart. There, at one mean-value k-point, away from Γ, VASP relaxed ten defect structures with PBEsol, and then, with r²SCAN+rVV10, the best at each charge that the defect held. A relaxation stops, often at its first step in the second functional, once it is predicted to gain under 4 meV more in the first or 8 meV in the second, and that gain is counted. One that runs out of steps may have up to 50 meV left. The size correction (after Kumagai and Oba) uses a static permittivity of 2.7 to 4.7 by axis. Of two sites it is on the one that is lowest at a charge of +1, by 0.00 eV in PBEsol. Its other charges were started only there, and on another site its levels may differ.", "Aligned by the mean electrostatic potential, HSE06's valence-band top lies 0.30 eV below r²SCAN+rVV10's, and its conduction-band bottom 0.35 eV above r²SCAN+rVV10's, whose gap is 1.97 eV with the supercell's settings. Unless it is said below, a deep level stays put while those edges move, so its depth changes by that edge's shift.", "The formation energies and levels are from single points in our DFT code with r²SCAN+rVV10, at the same k-point, on the structures that VASP relaxed: the perfect cell's and the defect's at charges of +1, 0 and −1. The elements' energies are our DFT code's too, as the chemical potentials are. The structures, the spins, the orbitals that decide which states count and the relaxation that follows a capture are VASP's. So are r²SCAN's own gap and band edges above.", "At a charge of 0 the electron has a wide orbital made of the band's own states, so that electron's energy is counted from the conduction-band bottom, and moves with it from r²SCAN to HSE06.", "At a charge of +1, it has 1 C at 1.37 Å, where O had 1 H at 1.00 Å and 1 C at 1.34 Å (of which 1 H is now 1.96 Å away), and one H atom has moved 1.0 Å away from the defect's site. At a charge of 0, with one unpaired electron and 52% of the atoms' spin on two N and one C, it has 1 C at 1.38 Å, where O had 1 H at 1.00 Å and 1 C at 1.34 Å (of which 1 H is now 2.00 Å away), and lies 0.3 Å off the site, and one H atom has moved 0.9 Å away from the defect's site.", "By these energies the crystal can't form from H₂, N₂ and O₂ at 1000 K and 1 bar (−0.71 eV for H, −1.03 eV for N and −1.10 eV for O), so, of the growths that its competing phases allow, the one that needs the least of those gases is taken, whether or not it is the best. These energies put the crystal 206 meV per atom above its competing phases of other formulas, so it is taken as level with them, which narrows the chemical potentials' range or fixes them.", "The following capture's numbers are only for information, and aren't settled, since a carrier has a wide orbital, which so small a cell confines. At a charge of 0 the defect can capture a hole from the valence-band top, which frees 1.56 eV. The atoms then move, by 1.1 amu^½ Å in mass-weighted distance, and give 0.19 eV to phonons, so the emission peaks at 1.38 eV. Of that relaxation, 0.04 eV is the correction for the cell's size, mostly for the ions' polarisation beyond it. The motion and its forces are only those within the cell. By the forces that set off that motion, the phonons' mean energy is 155 meV, and so the Huang–Rhys factor is 1.2. That makes the band 0.40 eV wide at half its height in the cold, and 0.40 eV at 300 K. The two states' parabolas cross 2.5 eV up, which is the classical barrier to capture without light. Any error in HSE06's gap passes into these energies.", "At a charge of −1 the extra electrons spread widely from each of the search's usual starting structures that settled in PBEsol, whose conduction band lies too low. So three distorted starting structures were relaxed again at a k-point where that band lies 0.09 eV higher. None gave a settled structure with those electrons localised in the gap. A DX centre isn't ruled out.", "With the Fermi level at the valence-band top, the formation energy is 4.80 eV at a charge of −1. By these runs that charge is never stable, and in a larger cell the defect may not keep it.", "No growth is in equilibrium with so unstable a crystal. Its own atoms' chemical potentials are on average 0.21 eV higher than those that are used, and one element's may be many times that, which would shift the formation energies, but not the levels. The supercell's shape and volume were held, and the strain around this F reaches its images, so the formation energies may be too high or too low.", "Only the nearest neighbours are listed, so longer bonds may be left out. HSE06 often makes so wide a gap too narrow, by a few tenths of an eV or, in the widest, by over 2 eV, so levels may lie further from one edge or both than is given, and one just inside the true gap may be missed. The edges' error also passes into the formation energies of charged states, and of those with a shallow or localised carrier.", "The remaining notes are on the crystal's structure and ground state.", "In our tests on crystals of molecules, so narrow a gap in r²SCAN+rVV10 was typically 25 to 40% narrower than HSE06's, which may itself be too narrow."]}, "run_times": {"this_property": ["Our DFT code, r²SCAN single point, 2 runs (76 atoms): 13 s (18 k-points) and 25 s (64 k-points) on 16 vCPUs (Intel Xeon).", "Our DFT code, r²SCAN single point with band energies, 3 runs (76 atoms): from 19 s (30 k-points, bands at 4 k-points) to 38 s (18 k-points, bands at 70 k-points) on 16 vCPUs (Intel Xeon), summing to 79 s.", "Our DFT code, HSE06 single point with band energies (76 atoms, 18 k-points, bands at 4 k-points): 6.3 min on 32 vCPUs (Intel Xeon).", "Our DFT code, r²SCAN DFPT Γ-point phonons, permittivity and Born charges with their ground state (76 atoms, 24 k-points, further k-points of its own for the field's response): 4.9 min on 16 vCPUs (Intel Xeon).", "pydefect, finite-size charge corrections, 12 runs: 2 to 3 s each on 4 vCPUs, summing to 26 s.", "Our DFT code, r²SCAN+rVV10 single point, 4 runs (152 atoms, 1 k-point): from 49 s (charged cell) to 1.7 min (spin-polarised) on 4 vCPUs (Intel Xeon), summing to 5.0 min.", "Our DFT code, r²SCAN+rVV10 single point with band energies (76 atoms, 30 k-points, bands at 4 k-points): 3.7 min on 4 vCPUs (Intel Xeon).", "Its runs, timed or not, include those on the perfect crystal, and any on an element, but not those behind its hull of competing phases."]}}